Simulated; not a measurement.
{"formula": "YV2Co2", "space_group": "I4/mmm", "property": "magnetic ground state among collinear orders", "method": {"name": "r²SCAN", "program": "dft", "known_error": "On metals of V to Ni other than oxides and halides in our tests, it told rightly whether a magnet has a net moment or is an antiferromagnet in 82 of 96, made strong magnets' net moments 14% too large on average, and gave moments to 13 of 22 that have no magnetic order. Its competing phases and elements may have used any of our builds. Put on one zero, their energies agreed within 0.13 meV per atom in nine of ten, but about one magnetic run in fifty ended in another state."}, "notes": ["r²SCAN puts the magnetic metals Cr, Fe and Co too low in energy beside many of their compounds, so one that has been made can seem unstable, most of all where that element is among its competing phases."], "structure": {"cell": {"a": 4.02, "c": 9.542}, "sites": [["Y", "2a", 0, 0, 0], ["V", "4d", 0, 0.5, 0.25], ["Co", "4e", 0, 0, 0.3723]], "relaxed_in": "r²SCAN", "starting_structure": "a calculated one from the Alexandria database"}, "values": {"magnetic_order": "none", "kind_of_order_is_decided_in_this_method": true, "net_moment_μB_per_formula_unit": 0.0}, "ground_state": {"method": "r²SCAN", "program": "dft", "energy_above_hull_meV_per_atom": 95}, "notes_on_the_results": {"notes": ["No lower state came from starting with parallel or opposed spins."]}}